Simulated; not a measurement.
{"step": "Zr(N(CH3)2)3(Cp)* → Zr(N(CH3)2)2(Cp)* + N(CH3)2*", "abbreviations": {"Cp": "cyclopentadienyl, C5H5"}, "face": "D0₂₃-ZrAl₃(110)", "about": "Part of a network of reactions for the thermal atomic layer deposition of ZrAl3 on itself. The slab was cut from the crystal at rev-vdW-DF2's lattice (a = 4.007, c = 17.296 Å), and is 8.6 Å thick, with its lowest 57% of atoms held and Al outermost. In rev-vdW-DF2 it had the lowest surface energy of 26 endings of 5 low-index faces that aren't polar, each in its smallest cell, at chemical potentials midway between those of the film's equilibria with its two neighbouring solids. In rev-vdW-DF2's tests of this slab with Cl, CO and an adatom, a finer k-mesh than the energies' moved an energy of adsorption by up to 0.03 eV (1.9%), a wider cell (where the site was the same) by 0.01 eV (0.7%), and more held layers by 0.05 eV (3.6%), where the percentages are of those energies' mean size. The film is taken to be this form of the crystal, though it may grow in another, or be amorphous.", "method": "Plane-wave PAW DFT in our DFT code. rev-vdW-DF2 made the structures and vibrations, from starts that learned potentials proposed, and r²SCAN+rVV10, optB88-vdW and RPBE are single points on those structures. optB88-vdW is close kin to rev-vdW-DF2, so their agreement shows little, and RPBE has no dispersion, so it binds large fragments too weakly. A star marks what is adsorbed. Each fragment is alone in its cell on a clean face, where a film that grows is crowded and rough. Energies are electronic, with no zero-point energy unless they say so. The slab is Al110Zr30, with its lowest 80 atoms held, in a cell of 2.45 nm² by 27.5 Å, with a dipole correction. Its k-mesh is 2×2 shifted for structures and 2×2 shifted for energies, which are extrapolated from a Gaussian smearing of 0.2 eV. Each energy had a search for lower electronic states. rev-vdW-DF2's also tested for a magnet, and the other methods have spin only where it found one. Wavenumbers are with the slab held still, so by the reduced mass the stretch of a bond to one of its atoms is too low, by up to about half where that atom is much the lighter. Reactants and products are each at their lowest found, and apart, from runs that aren't among those timed here. For a metal complex that any cycle doses, a whole silane, H2, O2, O3 and N2O, that is only among the forms in which it lands from the gas. Free molecules and solids were relaxed in rev-vdW-DF2 too, in cells and meshes of their own, and each method has one cutoff for them and the slab. Atoms count as bonded within 1.22 times the sum of their covalent radii plus 0.1 Å, and hollows of different stacking aren't told apart.", "search": "The learned potential PET-MAD began 18 scans and 40 guesses with the bonds half made, and refined the lowest, which it also tried at 24 other places. Another learned potential climbed from 32 copies of the lowest tops. DFT tried 2 of the lowest paths, and a lower one may exist. Moves between sites and conformers are taken to be faster than the step. One calculator jumped between all these structures, which is the likely cause of any warning on its trajectory's energy.", "known_errors": ["Against 15 barriers of small molecules on Ru, Rh, Ir and NiAl, derived from measurements (three are those of functionals that match molecular beams, one of them RPBE), the mean absolute error was 0.41 eV (46% of the mean size) in rev-vdW-DF2, 0.50 (55%) in r²SCAN+rVV10, 0.35 (39%) in optB88-vdW and 0.16 (18%) in RPBE. On average rev-vdW-DF2 put the 7 from the gas 0.56 eV (77%) too low, the 5 splittings on the surface 0.29 eV (31%) too low and the 3 recombinations 0.28 eV (22%) too high. In rev-vdW-DF2, 29 differences between them of over 0.2 eV (0.87 on average) were 58% off, and 86% had the right sign. So rev-vdW-DF2 missed our pass mark (0.2 eV and 25%, with differences under 50% off and 85% right in sign). RPBE met it. Trends between faces are barely tested. No measured case had a halogen, a precursor or a large ligand, or was on Mo or a silicide.", "In all 26 whole reactions that were checked against tabulated enthalpies (of metal halides, carbonyls and RuO₄), all four methods put the way from the gaseous precursor to the film too far uphill, by a mean 1.6 to 1.9 eV a molecule (47% to 57% of the mean size). Their spread doesn't show this error, and how it's shared among the steps is unknown.", "A random 162 steps were searched again on PET-MAD alone, about three times as hard and from another seed. In rev-vdW-DF2 its top was over 0.1 eV lower (about 14% of a typical barrier) in 24, and that much higher in 11. Only 10 of the lower ones were converged saddles that lead to the products, and those were at most 0.5 eV lower.", "As a test of the program alone, VASP made r²SCAN+rVV10 single points on the same structures for 1099 steps of smaller fragments without spin. Its barriers differed from our DFT code's by a mean 0.004 eV (0.6% of their mean size), and by at most 0.03."], "outcome": "The top is a saddle that was converged on DFT's forces, with a negative curvature along its mode. DFT relaxations from its two sides gave the structures before and after it. Those could stop at 0.05 eV/Å, so either may be a shelf and no true minimum.", "top_above_the_reactants_eV": {"rev-vdW-DF2": 0.16, "r²SCAN+rVV10": 0.2, "optB88-vdW": 0.19, "RPBE": 0.51, "range": "0.35 eV, 132% of their mean size (0.04 eV without RPBE)"}, "top_above_the_free_molecule_eV": {"rev-vdW-DF2": -1.47, "r²SCAN+rVV10": -1.63, "optB88-vdW": -1.54, "RPBE": 0.95, "range": "2.58 eV, 185% of their mean size (0.16 eV without RPBE)", "signs": "differ, but only by RPBE's"}, "reaction_energy_eV": {"rev-vdW-DF2": -2.13, "r²SCAN+rVV10": -2.2, "optB88-vdW": -2.02, "RPBE": -1.95, "range": "0.25 eV, 12% of their mean size (0.18 eV without RPBE)", "signs": "agree"}, "rates": {"about": "By transition-state theory, at kT/h over the highest in free energy of the top and the two sides, with no tunnelling, diffusion or count of equivalent paths. Where two fragments meet, a constant is per site, and is to be multiplied by both coverages. The adsorbate's atoms vibrate harmonically on a rigid slab, with imaginary modes and those under 50 cm⁻¹ raised to that, which understates the entropy of what is loosely bound.", "°C": [200, 300, 400], "forward": {"rev-vdW-DF2_zero_point_change_to_the_top_eV": 0.03, "rev-vdW-DF2_prefactor_over_the_top_at_300_°C_per_s": "6.1e+11", "log10_rate_constant_per_s": {"rev-vdW-DF2": [9.8, 10.1, 10.3], "r²SCAN+rVV10": [9.3, 9.8, 10.0], "optB88-vdW": [9.5, 9.9, 10.1], "RPBE": [6.1, 7.1, 7.8], "range": [3.7, 3.0, 2.5], "range_without_RPBE": [0.5, 0.3, 0.3]}}, "backward": {"rev-vdW-DF2_zero_point_change_to_the_top_eV": -0.02, "rev-vdW-DF2_prefactor_over_the_top_at_300_°C_per_s": "5.9e+12", "log10_rate_constant_per_s": {"rev-vdW-DF2": [-11.5, -7.2, -4.3], "r²SCAN+rVV10": [-12.7, -8.2, -5.1], "optB88-vdW": [-10.6, -6.5, -3.6], "RPBE": [-13.2, -8.7, -5.5], "range": [2.6, 2.2, 1.9], "range_without_RPBE": [2.1, 1.7, 1.5]}}, "from_the_gas": {"about": "Of an ideal gas that is trapped at every collision, and then either leaves or takes this step, on 15 sites a nm².", "collisions_per_site_and_s_at_10_Pa": [4800.0, 4300.0, 4000.0], "log10_chance_per_collision": {"rev-vdW-DF2": [0.0, 0.0, -0.1], "r²SCAN+rVV10": [0.0, 0.0, 0.0], "optB88-vdW": [0.0, 0.0, 0.0], "RPBE": [-21.0, -19.0, -17.6], "range": [21.0, 19.0, 17.6], "range_without_RPBE": [0.0, 0.0, 0.1]}}}, "in_rev-vdW-DF2": {"apart": {"Zr(N(CH3)2)3(Cp)*": "Zr to 2 Al; N to 1 Al (×2)", "Zr(N(CH3)2)2(Cp)*": "Zr to 5 Al; N to 1 Al (×2)", "N(CH3)2*": "N to 2 Al"}, "along_the_path": {"before": {"eV_against_the_top_on_the_structures_mesh": -0.1, "parting_Zr1–N15_Å": 2.47, "bonded": "Zr to 3 Al; N to 1 Al (×3)"}, "top": {"eV_against_the_top_on_the_structures_mesh": 0.0, "parting_Zr1–N15_Å": 2.94, "bonded": "Zr to 3 Al and 1 Zr; N to 1 Al (×3)"}, "after": {"eV_against_the_top_on_the_structures_mesh": -0.51, "parting_Zr1–N15_Å": 4.16, "bonded": "Zr to 3 Al and 1 Zr; N to 1 Al (×3)"}}, "at_the_top": {"bonds_to_the_slab_Å": {"Zr1–Al(s)": [3.24, 3.31, 3.49], "Zr1–Zr(s)": [3.71], "N6–Al(s)": [2.01], "N15–Al(s)": [1.93], "N24–Al(s)": [2.06]}, "own_bonds_Å": {"Zr1–N6": 2.34, "C2–N6": 1.47, "N6–C7": 1.48, "C11–N15": 1.48, "N15–C16": 1.47, "Zr1–N24": 2.28, "C20–N24": 1.47, "N24–C25": 1.48, "Zr1–C29": 2.56, "Zr1–C31": 2.6, "C29–C31": 1.42, "Zr1–C33": 2.6, "C31–C33": 1.41, "Zr1–C35": 2.56, "C33–C35": 1.42, "Zr1–C37": 2.56, "C29–C37": 1.41, "C35–C37": 1.42}, "bader_charge_e": -1.05, "bader_charges_e": {"Zr1": 1.83, "C2": 0.28, "N6": -1.34, "C7": 0.28, "C11": 0.29, "N15": -1.33, "C16": 0.31, "C20": 0.27, "N24": -1.34, "C25": 0.29, "C29": -0.17, "C31": -0.12, "C33": -0.13, "C35": -0.16, "C37": -0.13}, "work_function_eV": {"clean": 4.21, "with_it": 3.52}, "d_band_centre_of_the_bonded_atoms_when_clean_eV": 1.24, "moment_of_the_cell_μB": 0.23, "largest_move_of_a_slab_atom_Å": 0.26, "wavenumbers_cm-1": "64i 52 58 64 71 75 88 104 127 134 162 165 170 177 195 207 224 232 242 250 254 256 268 273 278 304 314 325 344 365 407 419 463 476 490 518 583 584 787 791 809 832 835 871 883 884 890 900 1003 1004 1009 1011 1029 1045 1049 1060 1065 1066 1080 1082 1084 1109 1110 1117 1142 1182 1183 1188 1254 1367 1371 1374 1377 1380 1391 1397 1400 1402 1407 1413 1418 1420 1427 1430 1435 1440 1444 1446 1449 1453 1462 2766 2786 2851 2857 2896 2898 2901 2904 2925 2936 2949 2960 2962 2984 2989 2994 3015 3068 3136 3148 3160 3179 3221", "structure_Å": "Zr1 0.00 0.00 2.25; C2 -3.06 0.80 2.22; H3 -4.10 0.71 1.82; H4 -3.18 0.91 3.30; H5 -2.61 1.71 1.80; N6 -2.28 -0.40 1.86; C7 -2.98 -1.58 2.41; H8 -4.06 -1.49 2.20; H9 -2.65 -2.50 1.92; H10 -2.85 -1.70 3.50; C11 2.47 2.97 2.44; H12 2.63 3.11 3.53; H13 3.28 3.53 1.93; H14 1.52 3.45 2.16; N15 2.50 1.54 2.07; C16 3.66 0.97 2.75; H17 3.56 1.06 3.85; H18 4.59 1.50 2.48; H19 3.80 -0.09 2.51; C20 1.98 -2.24 2.34; H21 2.54 -1.41 1.88; H22 2.11 -2.23 3.43; H23 2.45 -3.17 1.96; N24 0.56 -2.19 1.96; C25 -0.07 -3.39 2.56; H26 -1.13 -3.47 2.29; H27 0.03 -3.40 3.66; H28 0.43 -4.30 2.17; C29 -0.74 1.33 4.30; H30 -1.35 2.22 4.16; C31 -1.21 0.01 4.55; H32 -2.25 -0.28 4.65; C33 -0.10 -0.83 4.71; H34 -0.14 -1.90 4.93; C35 1.07 -0.05 4.57; H36 2.10 -0.40 4.67; C37 0.67 1.29 4.35; H38 1.32 2.15 4.26; Zr(s) 0.19 0.39 -1.44; Al(s) 2.43 1.38 0.15; Al(s) 0.30 -2.24 -0.08; Al(s) -2.20 -0.68 -0.13"}}, "notes": ["Zr(N(CH3)2)3(Cp)* is taken as it lands from the gas, with no full bond from its Zr to the slab. A form with one may be much lower, and may be the one in which it lands on another face.", "Whatever has over nine atoms other than H is in a wider cell than the rest. Each energy is taken against its own cell's clean slab.", "In RPBE the reactant lies above the free molecule at this structure, so that method's rates here mean little."], "run_times": ["a search for a fragment's poses with the learned potential PET-MAD (178 atoms): 3,676 s on 16 vCPUs (Intel Xeon).", "a search for a step's saddles with the learned potential PET-MAD (178 atoms): 3,249 s on 16 vCPUs (Intel Xeon).", "rev-vdW-DF2 search for a saddle and its ends in our DFT code, with the learned potential PET-MAD choosing the steps (178 atoms): 4,487 s on 16 vCPUs (Intel Xeon).", "rev-vdW-DF2 relaxation of a slab in our DFT code (140 atoms): 65 s on 16 vCPUs (AMD EPYC).", "rev-vdW-DF2 single point on a slab in our DFT code, with a search for lower electronic states, 3 runs (140 to 178 atoms): 54 to 439 s each on 16 vCPUs (AMD EPYC, Intel Xeon).", "r²SCAN+rVV10 single point on a slab in our DFT code, with a search for lower electronic states, 2 runs (140 to 178 atoms): 318 to 1,127 s each on 16 vCPUs (AMD EPYC, Intel Xeon).", "optB88-vdW single point on a slab in our DFT code, with a search for lower electronic states, 2 runs (140 to 178 atoms): 87 to 373 s each on 16 vCPUs (Intel Xeon).", "RPBE single point on a slab in our DFT code, with a search for lower electronic states, 2 runs (140 to 178 atoms): 33 to 276 s each on 16 vCPUs (AMD EPYC, Intel Xeon).", "searches for saddles and their ends with a learned potential, and not DFT (178 atoms): 38 s on one shared H100.", "rev-vdW-DF2 force constants of an adsorbate by finite differences in our DFT code, 7 runs (178 atoms): 1,596 to 5,049 s each on 16 vCPUs (AMD EPYC, Intel Xeon)."]}